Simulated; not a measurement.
{"formula": "La2Ga3Ge", "space_group": "P-6m2", "property": "plasma frequency and Fermi velocity", "method": {"name": "r²SCAN", "program": "The DFT code and BoltzTraP2 26.3.1", "known_error": "In our tests on 28 metals, its plasma frequencies missed the measured ones by 13% in the median and were mostly too high, most of all in the magnets Fe and FeSn, at 1.7 and 2.6 times the measured."}, "notes": ["BoltzTraP2 interpolated the bands from 135 irreducible k-points. The sums over the Fermi surface are at 300 K, without spin–orbit coupling. The plasma frequency is Drude's, unscreened. All electrons are taken to have one mean free path λ, which isn't calculated. Correlations that make electrons heavier are left out."], "values": {"plasma_frequency_eV": 4.0, "rms_fermi_velocity_1e5_m_per_s": 5.96, "resistivity_times_mean_free_path_1e-16_ohm_m2": 19.1, "lowest_plasma_frequency_eV": 3.2, "highest_plasma_frequency_eV": 4.35, "resistivity_times_mean_free_path_along_best_axis_1e-16_ohm_m2": 16.5, "resistivity_times_mean_free_path_along_worst_axis_1e-16_ohm_m2": 27.5}, "structure": {"cell": {"a": 4.273, "c": 8.933}, "sites": [["La", "2g", 0, 0, 0.2494], ["Ga", "1c", "1/3", "2/3", 0], ["Ga", "1d", "1/3", "2/3", 0.5], ["Ga", "1e", "2/3", "1/3", 0], ["Ge", "1f", "2/3", "1/3", 0.5]], "relaxed_in": "r²SCAN", "starting_structure": "a calculated one, made by putting other elements into a structure from the Materials Project or the Crystallography Open Database and relaxing it with the learned potential PET-OMat"}, "ground_state": {"method": "r²SCAN", "program": "dft", "energy_above_hull_meV_per_atom": 15, "magnetic_order": "none"}, "notes_on_the_results": {"notes": ["The plasma frequency is 4.35 eV in the ab plane and 3.20 along c, with a root mean square of 4.00. On their own k-mesh, these sums have 0.41 states per eV and atom at the Fermi level.", "The resistivity times λ is 16.5 × 10⁻¹⁶ Ω m² in the ab plane and 27.5 along c, with a harmonic mean of 19.1.", "The remaining notes are on the crystal's structure and ground state.", "The crystal lies 15 meV per atom above another structure of this formula, one from Alexandria in space group Pmm2."]}, "run_times": {"this_property": ["r²SCAN single point with band energies, 2 runs (6 atoms, 405 k-points): 15 s (bands at 64 k-points) and 23 s (bands at 135 k-points) on 4 vCPUs (AMD EPYC).", "r²SCAN single point with band energies (6 atoms, 405 k-points, bands at 320 k-points): 14 s on 16 vCPUs (AMD EPYC).", "BoltzTraP2, band interpolation and Boltzmann transport, 2 runs (6 atoms, 4 bands): 5 s (64 irreducible k-points) and 5 s (135 irreducible k-points) on 4 vCPUs (AMD EPYC).", "Together these used 6.9 vCPU-minutes."]}}